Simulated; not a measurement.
{"formula": "Sr2ScAlS5", "space_group": "Cmc2_1", "property": "Seebeck coefficient against doping and temperature", "of": {"carriers": "holes"}, "method": {"name": "Boltzmann equation at a constant relaxation time, on HSE06's bands with spin–orbit coupling, as our own script fitted them to its levels and r²SCAN's", "program": "The DFT code and BoltzTraP2 26.3.1", "known_error": "In our only tests with gaps over 1 eV in r²SCAN, on three oxides and TiCoSb, whose gaps reach 2.2 eV, it fell short of all 14 measured coefficients, typically by a third. Our checks add no k-points between the lines that a note describes, so a value can occasionally be off by several times what they show, above all where many bands cross near an edge, as in a supercell."}, "notes": ["Each mass is that of one parabolic band with as many holes and the same conductivity or Seebeck coefficient.", "The values without an axis are for grains of all orientations side by side.", "While one sign of carrier conducts, the coefficient depends on how the relaxation time changes with energy, and not on its length. The second set of values has scattering in proportion to the density of states, which in doped crystals missed measurements by more, nearly always falling short, and sometimes had the wrong sign.", "Doping only moves the Fermi level in the static crystal's bands, which is crude at 10²¹ per cm³. Phonon drag and polarons are left out, and whether the crystal can be so doped or so heated isn't calculated.", "The remaining notes are on the crystal's structure and ground state.", "The gap in r²SCAN is typically 20 to 30% too narrow, by our tests."], "caution": "Some of these results are doubtful; see the notes after them.", "structure": {"cell": {"a": 3.864, "b": 17.317, "c": 12.316}, "sites": [["Sr", "4a", 0, 0.1164, 0], ["Sr", "4a", 0, 0.1298, 0.3616], ["Sc", "4a", 0, 0.2101, 0.6544], ["Al", "4a", 0, 0.4393, 0.2479], ["S", "4a", 0, 0.0495, 0.647], ["S", "4a", 0, 0.2919, 0.0176], ["S", "4a", 0, 0.3132, 0.3019], ["S", "4a", 0, 0.3516, 0.6769], ["S", "4a", 0, 0.5007, 0.4039]], "relaxed_in": "r²SCAN", "starting_structure": "a calculated one from the Alexandria database"}, "values": {"net_doping_per_cm3": [1e+18, 1e+19, 1e+20, 1e+21], "seebeck_coefficient_microvolt_per_K": {"300 K": [554, 359, 184, 73], "600 K": [681, 484, 292, 133], "900 K": [752, 554, 358, 180]}, "seebeck_coefficient_with_scattering_by_density_of_states_microvolt_per_K": {"300 K": [467, 272, 100, 10], "600 K": [585, 388, 197, 56], "900 K": [660, 462, 268, 104]}, "seebeck_coefficient_by_axis_microvolt_per_K": {"a": {"300 K": [602, 406, 229, 111], "600 K": [745, 548, 354, 181], "900 K": [809, 611, 414, 225]}, "b": {"300 K": [533, 337, 162, 48], "600 K": [643, 445, 252, 81], "900 K": [695, 497, 300, 112]}, "c": {"300 K": [570, 374, 190, 46], "600 K": [669, 471, 277, 111], "900 K": [734, 536, 340, 163]}}, "conductivity_over_relaxation_time_1e18_per_ohm_m_s": {"300 K": [0.018, 0.18, 1.6, 10], "600 K": [0.012, 0.12, 1.1, 8.8], "900 K": [0.0092, 0.092, 0.9, 7.7]}, "conductivity_over_relaxation_time_by_axis_1e18_per_ohm_m_s": {"a": {"300 K": [0.011, 0.11, 1.1, 12], "600 K": [0.012, 0.12, 1.2, 12], "900 K": [0.012, 0.12, 1.2, 12]}, "b": {"300 K": [0.033, 0.32, 2.7, 13], "600 K": [0.017, 0.17, 1.6, 9.5], "900 K": [0.011, 0.11, 1.0, 7.0]}, "c": {"300 K": [0.011, 0.11, 1.0, 5.6], "600 K": [0.0071, 0.071, 0.67, 4.6], "900 K": [0.005, 0.05, 0.49, 3.9]}}, "fermi_level_below_the_valence_band_top_eV": {"300 K": [-0.1, -0.04, 0.03, 0.15], "600 K": [-0.28, -0.16, -0.03, 0.12], "900 K": [-0.48, -0.31, -0.12, 0.08]}, "conductivity_mass_in_electron_masses": {"300 K": [1.5, 1.6, 1.8, 2.8], "600 K": [2.3, 2.3, 2.5, 3.2], "900 K": [3.1, 3.1, 3.1, 3.7]}, "seebeck_mass_in_electron_masses": {"300 K": [1.6, 1.6, 1.8, 2.5], "600 K": [2.1, 2.1, 2.2, 2.6], "900 K": [2.5, 2.5, 2.5, 2.7]}, "highest_power_factor_over_relaxation_time_1e10_W_per_m_K2_s": {"300 K": 6.0, "600 K": 16, "900 K": 25}, "doping_at_that_power_factor_per_cm3": {"300 K": 3e+20, "600 K": 8e+20, "900 K": 1e+21}, "seebeck_coefficient_at_that_power_factor_microvolt_per_K": {"300 K": 122, "600 K": 148, "900 K": 180}, "gap_of_these_bands_eV": 2.95}, "ground_state": {"method": "r²SCAN", "program": "dft", "energy_above_hull_meV_per_atom": 12, "magnetic_order": "none"}, "notes_on_the_results": {"notes": ["The bands are r²SCAN's, corrected by a fit to HSE06's own levels at 36 k-points. Near the edges the fit misses a point that is left out of it by about 3 meV, on average.", "The bands have a gap of 2.95 eV, against a gap of 2.31 eV in r²SCAN with spin–orbit coupling.", "The sums count the calculated bands' states within 1.2 eV of the band edges, with BoltzTraP2's limit on the Fermi function's argument (fd._FD_XMAX) set to 60. For the second set, our script finds the mean squared velocity at each energy in bins of 0.005 meV, on up to eight randomly shifted k-meshes.", "BoltzTraP2 interpolated the bands from 238 k-points that symmetry leaves distinct, and misses further points near the edges by about 1 meV. The crystal's lattice planes lie up to 12.3 Å apart, so each k-point near a band edge was put on a line of 12 across the zone, at right angles to those planes. As a check, the sums were repeated with lines of half as many, and with a Fourier series that is smoother from one line to the next, each time with other random shifts. That changes the given tables of Seebeck coefficients and conductivities by 5% or less, with a coefficient's size taken as at least 86 μV/K and at most 500.", "The highest power factor is sought among the dopings of 10¹⁷ to 10²¹ per cm³ that give the coefficient the carriers' own sign, and leave the Fermi level within 0.5 eV of the gap. At 900 K it is still rising at one of those limits."]}, "run_times": {"this_property": ["r²SCAN+SOC single point with band energies, 6 runs (18 atoms, 24 k-points): from 11 s (bands at 6 k-points) to 1.7 min (bands at 62 k-points) on 16 vCPUs, summing to 5.5 min.", "Gaussian-process model of a hybrid's correction to the bands, 3 runs: 1 to 3 s each on 4 vCPUs (AMD EPYC), summing to 6 s.", "HSE06+SOC single point with band energies, 2 runs (18 atoms, 10 k-points, light settings): 4.0 min (bands at 12 k-points) and 8.4 min (bands at 18 k-points) on 16 vCPUs (Intel Xeon).", "r²SCAN+SOC single point with band energies, 2 runs (18 atoms, 24 k-points): 87 s (bands at 71 k-points) and 91 s (bands at 70 k-points) on 16 vCPUs (Intel Xeon).", "BoltzTraP2, band interpolation and Boltzmann transport, 3 runs (18 atoms, 36 bands): from 19 s (238 irreducible k-points) to 26 s (178 irreducible k-points) on 4 vCPUs (AMD EPYC), summing to 68 s.", "Together these used 5.7 vCPU-hours."]}}